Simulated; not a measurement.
{"formula": "LaCu9Si4", "space_group": "I4/mcm", "property": "optical response and colour of a metal", "method": {"name": "r²SCAN", "program": "dft", "known_error": "In our tests on 21 metals, its reflectance near 633 nm missed the measured one by 4 percentage points in the median, but by 19 to 28 in copper, TiN and AuAl₂, and in an earlier test by 38 in VN."}, "notes": ["The spectrum is that of independent particles, without local fields or spin–orbit coupling. The free electrons' damping isn't calculated, but taken as 0.1 eV. The transitions between bands are smeared by 0.1 eV, and their lifetimes, which would smooth peaks and dips, are left out.", "A reflectance is a flat surface's at normal incidence, and the colour is that of its mirror reflection in daylight. They and ε are means over polarisations. The film is free-standing and has that mean ε, and the sunlight is AM1.5G. The sphere is far smaller than the wavelength, and a value for a range is a mean over photon energy.", "r²SCAN puts the filled d bands of Cu too high, so any transitions from them begin too low, in a true metal by some tenths of an eV. r²SCAN misplaces the f levels of La, so the transitions from or to them are unreliable.", "The lowest plasmon is taken as the first energy at which ε₁ rises through zero with an ε₂ under 2, or under 5 if that zero is sharp. The strongest peak of energy loss can lie far higher. Over 8 eV ε₁ often grazes zero, so the plasmon can be many eV wide, and another zero could have counted. Its energy hasn't been tested against measurement."], "structure": {"cell": {"a": 8.07, "c": 11.522}, "sites": [["La", "4a", 0, 0, 0.25], ["Cu", "4d", 0, 0.5, 0], ["Cu", "16k", 0.0645, 0.2028, 0], ["Cu", "16l", 0.1235, 0.6235, 0.3181], ["Si", "16l", 0.1751, 0.6751, 0.1165]], "relaxed_in": "r²SCAN", "starting_structure": "a guess, made by putting other elements into another crystal's structure, and relaxing or resizing it with learned potentials"}, "values": {"unscreened_plasma_energy_of_free_electrons_eV": 2.97, "least_unscreened_plasma_energy_over_polarisations_eV": 2.69, "polarisation_of_plasmon_and_onset": "across c", "lowest_plasmon_eV": 15.99, "interband_onset_eV": null, "reflectance_percent": {"450 nm": 55, "550 nm": 58, "633 nm": 59, "650 nm": 59}, "permittivity_at_633_nm": {"ε1": 1.7, "ε2": 30}, "interband_ε2": {"0.5 eV": 50, "0.75 eV": 48, "1 eV": 36, "1.25 eV": 30, "1.5 eV": 28, "2 eV": 29, "3 eV": 15, "5 eV": 7.7}, "colour_CIELAB": {"L*": 81, "a*": 0, "b*": 2, "C*": 3}, "sunlight_absorbed_by_an_opaque_piece_percent": 42, "daylight_through_a_10_nm_film_percent": 18, "width_of_hyperbolic_range_eV": 0.0, "absorption_of_a_small_sphere_in_water_um2_per_um3": {"400 to 700 nm": 13, "700 to 1350 nm": 4.2}, "mean_interband_ε2_from_800_to_2500_nm": 38}, "ground_state": {"method": "r²SCAN", "program": "dft", "energy_above_hull_meV_per_atom": 0, "magnetic_order": "none"}, "notes_on_the_results": {"notes": ["The free electrons' plasma energy is 2.97 eV (3.1 across c and 2.7 along c). The plasmon is given for light polarised across c, where the crystal conducts best. That polarisation's ε₁ first rises through zero at 0.48 eV, but with an ε₂ of 51 that is too damped to count as a plasmon. The lowest zero that is sharp, or has little loss, is the plasmon at 15.99 eV.", "For light polarised across c, the ε₂ of the transitions between bands is already over 1 at 0.3 eV, the lowest energy that is looked at, so no onset is given. A clear window, in which it stays under 1 just above the plasmon, is looked for only where the plasmon lies under 5 eV.", "At 633 nm, depending on the polarisation, it reflects 58% across c and 61% along c, a contrast of 4 points by the unrounded values.", "The absorption of a small sphere of it in water has no strong, clear peak between 0.5 and 5 eV, but rises to 67 μm² per μm³ by 5 eV. The sphere's plasmon needs ε₁ near −3.5 and a small ε₂.", "From 0.57 eV to 0.77 eV, ε₁ is negative for one polarisation and positive for another. But to count as hyperbolic it has to be larger in size than ε₂ in both, and no such range is 0.05 eV wide. Within that stretch it comes nearest at 0.68 eV, where ε is 16 + 55i across c and −6.9 + 49i along c."]}, "run_times": {"this_property": ["r²SCAN single point with independent-particle optics (28 atoms, 200 k-points, 100-point k-mesh for the optics, 340 bands, k·p interpolation between the k-points): 2.0 min on 16 vCPUs (Intel Xeon)."]}}